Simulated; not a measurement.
{"material": "amorphous Ge₃₃As₂₇Te₂₂Se₁₈", "family": "selector and phase-change alloys", "design": {"base": "Ge", "second": "Se", "second_percent": 18, "third": "Te", "third_percent": 22, "fourth": "As", "fourth_percent": 27}, "nominal_atomic_percent": {"As": 27.0, "Ge": 33.0, "Se": 18.0, "Te": 22.0}, "method": "One cell of this glass, which learned potentials quenched from the melt and DFT then relaxed. One cell's values scatter about the glass's. The melts were cooled under a load, which was chosen to bring six trial glasses near their measured densities. So fast a quench leaves more disorder than a real glass has, and the composition may really crystallise or unmix. VASP then calculated the cells in r²SCAN+rVV10 at one k-point, without spin. A cell counts as relaxed if no force is over 0.15 eV/Å. A learned potential proposes how the ions follow a strain or a field, and directions in which it slides are pinned. That can leave one cell's modulus a fifth too high. The moduli are Voigt's averages, an upper bound. Neighbours are counted within 0.4 Å of the sum of their covalent radii but not across four-membered rings, and their means are over the atoms. The mean bond length averages each kind of bond's median. The formation energy is from the elements' crystals and molecules, whose runs had their own cutoff and k-meshes, with no correction. The electrons' responses are plain r²SCAN's. The spectrum is of independent electrons on a finer mesh, with the empty bands raised by HSE06's shift. Tauc's line is fitted where α is 100,000 to 400,000 per cm. The index is at 1550 nm, from that spectrum alone. The index leaves out the defects' absorption, below the Tauc gap or under 0.25 eV in r²SCAN. A nearly gapless cell's index can be a fifth from the others'.", "check_against_measurements": {"summary": "Against measurements on chalcogenide films and glasses, this method's mean error, and its root-mean-square error in a change, were: density 3% low and 4% (32 cases, and 1 with no value); Young's modulus 14% low and 20% (32 cases); index 7% high and 11% (18 cases); dielectric constant κ 4% high and 24% (8 cases, and 2 with no value); Tauc gap 22% low and 29% (27 cases). Over amorphous materials of all sorts, they were 1% high and 2% for 50 bond lengths, and 1% high and 13% for 53 coordination numbers. Between like materials the Tauc gap did no better than predicting no change. There were too few cases to judge dielectric constant κ. No formation energy or thermal conductivity was compared.", "properties": {"density": {"bar": "met", "least_change_taken_as_resolved": "10%"}, "Young's modulus": {"bar": "missed, with an error in a change of 20%, against a bar of 13% and 44% for predicting no change", "least_change_taken_as_resolved": "22%"}, "refractive index": {"bar": "missed, with an error in a change of 11%, against a bar of 3.5% and 22% for predicting no change", "least_change_taken_as_resolved": "13%"}, "mean bond length": {"bar": "missed, with an error in a change of 2.7% among films, against a bar of 2% and 22% for predicting no change", "least_change_taken_as_resolved": "4%"}, "mean coordination number": {"bar": "missed, with an error in a change of 13% (15% among films), against a bar of 10% and 69% for predicting no change", "least_change_taken_as_resolved": "17%"}}, "failed": {"Tauc gap, between like materials": "an error in a change of 29%, against a bar of 9% and 24% for predicting no change"}}, "atoms_in_the_cell": {"As": 28, "Ge": 33, "Se": 18, "Te": 22}, "density_g_per_cm3": 5.042, "youngs_modulus_gpa": 29.655, "mean_coordination": 2.931, "mean_bond_length_angstrom": 2.53, "formation_energy_ev_per_atom": 0.017, "bulk_modulus_gpa": 21.411, "shear_modulus_gpa": 11.683, "failures": [], "structure_from_the_learned_potential": {"cubic_cell_side_angstrom": 14.187, "positions_angstrom": {"As": [[1.193, 6.923, 0.001], [6.653, 6.136, 12.592], [3.924, 4.732, 0.522], [0.802, 3.283, 13.567], [6.205, 0.288, 12.855], [7.277, 5.883, 1.965], [4.414, 2.237, 7.472], [3.153, 5.346, 11.535], [3.879, 5.876, 8.541], [3.151, 3.132, 12.734], [9.421, 13.498, 9.019], [8.912, 9.128, 11.798], [8.77, 2.679, 10.944], [13.463, 7.55, 8.655], [11.84, 8.132, 5.257], [8.857, 1.805, 8.598], [9.651, 8.293, 7.925], [8.696, 6.718, 11.318], [4.296, 6.076, 6.087], [7.406, 4.368, 0.007], [5.023, 5.446, 2.767], [9.584, 4.793, 4.258], [3.586, 6.873, 13.485], [2.056, 13.029, 12.422], [1.54, 4.794, 1.281], [11.747, 13.125, 6.368], [9.81, 10.012, 9.678], [5.919, 8.799, 8.854]], "Ge": [[1.845, 11.436, 10.474], [1.873, 10.722, 5.424], [9.504, 0.855, 0.459], [9.859, 7.25, 4.015], [11.065, 4.746, 6.334], [11.046, 4.335, 2.29], [2.136, 7.129, 6.028], [9.465, 0.306, 11.255], [3.839, 11.254, 8.634], [7.33, 12.146, 9.373], [5.583, 4.089, 8.58], [8.67, 13.308, 3.79], [3.239, 0.526, 3.735], [4.72, 13.408, 5.278], [13.242, 6.175, 10.705], [11.615, 0.75, 3.489], [13.472, 0.296, 10.046], [7.853, 9.673, 2.62], [6.89, 10.075, 10.755], [6.248, 11.647, 4.286], [13.293, 9.537, 12.241], [11.054, 2.934, 8.117], [5.806, 0.362, 1.03], [3.359, 11.397, 2.149], [4.509, 12.842, 12.087], [3.906, 3.674, 5.528], [11.794, 9.952, 3.533], [0.48, 5.886, 7.33], [7.808, 7.184, 9.045], [0.838, 5.397, 12.297], [13.341, 6.655, 4.046], [13.795, 12.067, 9.605], [11.293, 6.497, 8.154]], "Se": [[13.263, 13.663, 4.578], [12.631, 2.516, 2.321], [1.377, 7.446, 3.78], [7.749, 8.154, 4.59], [12.741, 6.0, 1.856], [11.271, 4.732, 9.949], [10.55, 13.329, 2.003], [1.283, 9.197, 11.352], [5.678, 3.469, 3.933], [2.397, 10.344, 0.349], [12.02, 7.526, 12.306], [5.649, 12.227, 1.794], [7.65, 1.406, 2.057], [12.003, 11.06, 10.848], [2.849, 12.706, 6.753], [13.442, 4.66, 5.547], [2.243, 9.1, 7.331], [1.776, 12.934, 3.075]], "Te": [[9.726, 1.334, 5.136], [4.957, 10.309, 12.508], [1.735, 2.403, 4.71], [12.805, 11.255, 14.131], [4.204, 9.774, 4.029], [1.834, 4.075, 8.577], [11.883, 1.011, 12.019], [6.553, 8.063, 0.666], [1.767, 0.908, 10.72], [14.088, 10.176, 2.098], [10.088, 11.321, 5.192], [3.599, 1.561, 1.363], [13.286, 1.614, 7.793], [10.046, 4.454, 14.032], [7.707, 5.093, 7.454], [5.076, 13.577, 9.617], [6.388, 0.804, 6.479], [10.252, 8.647, 1.757], [13.38, 11.194, 7.203], [8.323, 12.927, 13.159], [6.187, 3.465, 11.059], [6.977, 10.657, 7.213]]}}, "structure_relaxed_by_dft": {"cubic_cell_side_angstrom": 14.216, "positions_angstrom": {"As": [[1.393, 6.875, 0.004], [6.618, 5.965, 12.512], [4.109, 4.5, 0.486], [0.454, 3.386, 13.522], [6.328, 0.289, 12.925], [7.203, 5.889, 1.949], [4.262, 2.122, 7.507], [3.02, 4.924, 11.47], [3.83, 5.85, 8.593], [2.64, 2.72, 12.594], [9.779, 13.397, 9.156], [8.98, 8.814, 11.67], [8.727, 2.514, 10.967], [13.321, 7.695, 8.433], [11.891, 8.335, 5.125], [8.831, 1.444, 8.733], [9.438, 8.045, 7.709], [8.679, 6.433, 11.21], [4.281, 6.056, 6.149], [7.427, 4.316, 0.007], [4.9, 5.439, 2.69], [9.632, 4.979, 4.178], [3.703, 6.555, 13.285], [2.272, 12.885, 12.864], [1.661, 4.656, 1.148], [11.761, 13.308, 6.695], [10.194, 9.494, 9.542], [5.854, 8.557, 8.934]], "Ge": [[1.881, 11.681, 10.63], [1.845, 10.788, 5.462], [9.556, 0.888, 0.708], [9.966, 7.42, 3.866], [11.186, 4.572, 6.147], [11.097, 4.439, 2.28], [2.15, 7.186, 5.977], [9.634, 0.223, 11.362], [4.017, 11.418, 8.765], [8.366, 11.28, 9.272], [5.422, 3.94, 8.695], [8.607, 13.331, 4.236], [3.175, 0.53, 3.82], [4.762, 13.405, 5.232], [13.26, 6.467, 10.636], [11.561, 0.761, 3.673], [13.543, 0.667, 10.204], [7.943, 9.72, 2.264], [6.97, 9.87, 10.747], [6.287, 11.641, 4.152], [13.26, 9.871, 12.301], [10.881, 2.946, 8.164], [5.833, 0.535, 1.063], [3.282, 11.664, 2.063], [4.681, 12.804, 12.131], [3.865, 3.666, 5.593], [11.73, 10.247, 3.38], [0.407, 6.019, 7.206], [7.721, 6.908, 8.964], [0.762, 5.51, 12.245], [13.395, 6.832, 3.94], [13.807, 12.436, 9.935], [11.259, 6.412, 7.917]], "Se": [[13.196, 13.639, 4.724], [12.531, 2.471, 2.359], [1.455, 7.529, 3.709], [7.826, 8.339, 4.329], [12.824, 6.063, 1.755], [11.467, 4.942, 9.927], [10.407, 13.315, 2.307], [1.134, 9.434, 11.263], [5.564, 3.441, 3.919], [2.552, 10.804, 0.006], [12.12, 7.789, 12.33], [5.626, 12.41, 1.779], [7.628, 1.567, 2.167], [11.977, 11.603, 11.204], [2.977, 12.719, 6.777], [13.545, 4.8, 5.35], [2.478, 9.128, 7.266], [1.628, 13.015, 3.123]], "Te": [[9.707, 1.473, 5.298], [5.162, 10.255, 12.526], [1.671, 2.403, 4.794], [13.004, 11.419, 0.142], [4.031, 9.883, 3.818], [1.67, 4.188, 8.531], [11.913, 1.383, 12.136], [6.45, 8.015, 0.585], [1.926, 1.059, 10.625], [14.141, 9.995, 2.183], [9.892, 11.566, 5.822], [3.479, 1.456, 1.384], [13.268, 1.789, 7.875], [10.059, 4.601, 14.077], [7.587, 4.719, 7.513], [5.316, 13.575, 9.739], [6.328, 0.837, 6.509], [10.328, 8.587, 1.527], [13.441, 11.442, 7.537], [8.43, 13.019, 13.376], [6.069, 3.394, 11.19], [6.849, 10.434, 7.274]]}}, "run_times": ["melt and quench on a learned NEP in LAMMPS, and an anneal on PET-MAD-S 1.6, 6 runs (96 to 101 atoms): 998 to 1,071 s each on 4 vCPUs (AMD EPYC).", "r²SCAN+rVV10 relaxation in VASP, 6 runs (96 to 101 atoms): 280 to 1,519 s each on 16 vCPUs (AMD EPYC, Intel Xeon).", "r²SCAN response to a field in VASP, 3 runs (96 to 101 atoms): 1,655 to 2,919 s each on 16 vCPUs (AMD EPYC, Intel Xeon).", "r²SCAN+rVV10 force constants in VASP, 2 runs (96 to 101 atoms): 403 to 632 s each on 16 vCPUs (Intel Xeon).", "r²SCAN+rVV10 elastic constants in VASP, 6 runs (96 to 101 atoms): 603 to 1,256 s each on 16 vCPUs (AMD EPYC, Intel Xeon).", "HSE06 levels in VASP, 4 runs (96 to 101 atoms): 140 to 245 s each on 16 vCPUs (AMD EPYC, Intel Xeon).", "r²SCAN optical spectrum in VASP, 4 runs (96 to 101 atoms): 354 to 588 s each on 16 vCPUs (AMD EPYC, Intel Xeon).", "r²SCAN+rVV10 force constants in VASP, with no result: 306 s on 16 vCPUs (AMD EPYC).", "r²SCAN response to a field in VASP, with no result: 88 s on 16 vCPUs (AMD EPYC)."]}